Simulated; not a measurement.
{"formula": "La2PtZn3Ga4", "space_group": "P-4m2", "property": "Bader charges", "method": {"name": "r²SCAN, with Bader's analysis of the density", "program": "our DFT code", "known_error": "In our tests on over 100 crystals, our DFT code's and VASP's mean charges of an element differed by 0.01 e in the median, and by about 0.3 e at most, in perchlorates, where our DFT code's match a calculation with all the electrons."}, "notes": ["Sites are numbered by element in the order of the structure's list, and are given only where an element's atoms differ by 0.05 e or more.", "A Bader charge is not an oxidation state: in a salt it's usually smaller, and in an alloy it also counts how the atoms share the space.", "Our own script averages the atoms' charges, and gives any maximum of the density on a bond between two like atoms of a non-metal or metalloid to those atoms.", "Electrons between the atoms, as in an electride, count as an atom's unless the density has a maximum there.", "The values leave out spin–orbit coupling."], "values": {"mean_charges_e": {"La": 1.52, "Pt": -1.32, "Zn": -0.27, "Ga": -0.22}, "charges_of_unlike_sites_e": {"Zn1": -0.03, "Zn2": -0.39, "Ga1": -0.33, "Ga2": -0.33, "Ga3": -0.12}, "mean_basin_volumes_Å3": {"La": 22.5, "Pt": 24.6, "Zn": 17.1, "Ga": 18.5}}, "structure": {"cell": {"a": 4.314, "c": 10.478}, "sites": [["La", "2g", 0, 0.5, 0.2476], ["Pt", "1a", 0, 0, 0], ["Zn", "1b", 0.5, 0.5, 0], ["Zn", "2g", 0, 0.5, 0.6332], ["Ga", "1c", 0.5, 0.5, 0.5], ["Ga", "1d", 0, 0, 0.5], ["Ga", "2g", 0, 0.5, 0.8715]], "relaxed_in": "r²SCAN", "starting_structure": "a calculated one from the Alexandria database"}, "ground_state": {"method": "r²SCAN", "program": "our DFT code", "energy_above_hull_meV_per_atom": 44, "magnetic_order": "none"}, "run_times": {"this_property": ["Our DFT code, r²SCAN single point with Bader charges (10 atoms, 432 k-points): 51 s on 4 vCPUs (AMD EPYC)."]}}